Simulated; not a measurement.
{"formula": "Ag5As", "space_group": "Cmmm", "property": "optical response and colour of a metal", "method": {"name": "r²SCAN", "program": "dft", "known_error": "In our tests on 21 metals, its reflectance near 633 nm missed the measured one by 4 percentage points in the median, but by 19 to 28 in copper, TiN and AuAl₂, and in an earlier test by 38 in VN."}, "notes": ["The spectrum is that of independent particles, without local fields or spin–orbit coupling. The free electrons' damping isn't calculated, but taken as 0.1 eV. The transitions between bands are smeared by 0.1 eV, and their lifetimes, which would smooth peaks and dips, are left out.", "A reflectance is a flat surface's at normal incidence, and the colour is that of its mirror reflection in daylight. They and ε are means over polarisations. The film is free-standing and has that mean ε, and the sunlight is AM1.5G. The sphere is far smaller than the wavelength, and a value for a range is a mean over photon energy.", "r²SCAN puts the filled d bands of Ag too high, so any transitions from them begin too low, in a true metal by some tenths of an eV.", "The lowest plasmon is taken as the first energy at which ε₁ rises through zero with an ε₂ under 2, or under 5 if that zero is sharp."], "structure": {"cell": {"a": 4.086, "b": 12.604, "c": 4.088}, "sites": [["Ag", "2a", 0, 0, 0], ["Ag", "4i", 0, 0.3315, 0], ["Ag", "4j", 0, 0.1675, 0.5], ["As", "2c", 0.5, 0, 0.5]], "relaxed_in": "r²SCAN", "starting_structure": "a calculated one from the Alexandria database"}, "values": {"unscreened_plasma_energy_of_free_electrons_eV": 5.64, "least_unscreened_plasma_energy_over_polarisations_eV": 5.18, "polarisation_of_plasmon_and_onset": "along a", "lowest_plasmon_eV": null, "interband_onset_eV": null, "reflectance_percent": {"450 nm": 56, "550 nm": 65, "633 nm": 67, "650 nm": 68}, "permittivity_at_633_nm": {"ε1": -11, "ε2": 15}, "interband_ε2": {"0.5 eV": 56, "0.75 eV": 47, "1 eV": 32, "1.25 eV": 29, "1.5 eV": 24, "2 eV": 14, "3 eV": 7.9, "5 eV": 5.0}, "plasmonic_quality_−ε1/ε2_at_633_nm": 0.74, "colour_CIELAB": {"L*": 84, "a*": -2, "b*": 8, "C*": 8}, "sunlight_absorbed_by_an_opaque_piece_percent": 32, "daylight_through_a_10_nm_film_percent": 29, "width_of_hyperbolic_range_eV": 0.0, "absorption_of_a_small_sphere_in_water_um2_per_um3": {"400 to 700 nm": 24, "700 to 1350 nm": 4.5}, "mean_interband_ε2_from_800_to_2500_nm": 36}, "ground_state": {"method": "r²SCAN", "program": "dft", "energy_above_hull_meV_per_atom": 62, "magnetic_order": "none"}, "notes_on_the_results": {"notes": ["The free electrons' plasma energy is 5.64 eV (6.1 along a, 5.7 along b and 5.2 along c). The plasmon is given for light polarised along a, where the crystal conducts best. That polarisation's ε₁ first rises through zero at 7.81 eV, but with an ε₂ of 2.8 that is too damped to count as a plasmon. With such a loss a zero counts only if its width is under a fifth of its energy, and this one's width is more than that energy. That polarisation has no plasmon up to 22 eV.", "Up to 8 eV, the mean ε₂ of the transitions between bands has a local peak of 57 at 0.5 eV. For light polarised along a, the ε₂ of the transitions between bands is already over 1 at 0.3 eV, the lowest energy that is looked at, so no onset is given.", "At 633 nm, by axis, ε is −15 + 16i along a, −15 + 14i along b and −4.4 + 16i along c. Depending on the polarisation, it reflects 72% along a, 74% along b and 56% along c, a contrast of 18 points.", "The absorption of a small sphere of it in water has no strong, clear peak between 0.5 and 5 eV, but rises to 91 μm² per μm³ by 5 eV. The sphere's plasmon needs ε₁ near −3.5 and a small ε₂.", "From 7.54 eV to 8 eV, the highest that is looked at, ε₁ is negative for one polarisation and positive for another, and that is the widest of several such stretches. But to count as hyperbolic it has to be larger in size than ε₂ in both, and no such range is 0.05 eV wide. Within that stretch it comes nearest at 7.76 eV, where ε is −0.02 + 2.8i along a, 0.16 + 2.8i along b and −0.22 + 2.8i along c."]}, "run_times": {"this_property": ["r²SCAN single point with independent-particle optics (6 atoms, 576 k-points, 88 bands, k·p interpolation between the k-points): 73 s on 4 vCPUs (AMD EPYC)."]}}